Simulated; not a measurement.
{"subject": "GaAs with Mg on 6.25% of the Ga sites (1.4×10²¹ cm⁻³)", "series": ["Dopants on 6.25% of the Ga sites of GaAs (1.4×10²¹ cm⁻³)", "Mg on Ga in GaAs"], "host": {"name": "GaAs", "space_group": "F-43m", "conventional_vectors_ang": {"a": [5.668, 0.0, 0.0], "b": [0.0, 5.668, 0.0], "c": [0.0, 0.0, 5.668]}, "about": "Its lattice was relaxed beforehand in our DFT code, with r²SCAN.", "conduction_edge_at": "Γ", "valence_edge_at": "Γ"}, "cell": {"about": "One neutral dopant in a periodic cell with the undoped lattice, so the dopants form an ordered array, all of them substitutional, with no pairs, clusters or compensating defects. It doesn't show whether so much can be dissolved, or how much of it would be active in a real sample. In particular, one neutral dopant can't form a negative DX centre by taking another's electron.", "formula": "Ga15As16Mg", "nearest_dopants_apart_ang": 9.8, "vectors_ang": [[-5.668, 5.668, 5.668], [5.668, -5.668, 5.668], [5.668, 5.668, -5.668]]}, "structure": {"method": "r²SCAN in VASP 6.6.1 (our patched build), on a k-mesh of 3×3×3, through Γ, with our own optimiser. PBEsol first relaxed 6 starts with no symmetry in a cell of 64 atoms: the dopant on its site, with its neighbours moved out or in, with a bond broken in either of two ways, and shaken. r²SCAN then relaxed the lowest few there, each with the symmetry that it nearly had, and the best once more with no symmetry and a bond stretched. The lowest, and up to three others that might be lower at this concentration, were then relaxed in this cell. A form with less symmetry is taken only if it's lower by about 0.03 eV. In r²SCAN, a dopant whose valence differs from the replaced atom's began with a moment, and unless one is given lost it, or was lower without it. A hybrid's own relaxation, which wasn't run, might trap a carrier that this leaves free.", "site": "Ga site, beside 4 As", "point_group": "-43m", "keeps_the_site's_symmetry": true, "dopant's_move_ang": 0.0, "bonds_ang": ["As 2.537", "As 2.537", "As 2.537", "As 2.537"], "the_replaced_atom's_bonds_ang": ["As 2.454", "As 2.454", "As 2.454", "As 2.454"], "atoms_near_the_dopant_ang": ["Mg 0.000 0.000 0.000", "As 1.465 -1.465 -1.465", "As -1.465 1.465 -1.465", "As -1.465 -1.465 1.465", "As 1.465 1.465 1.465", "Ga -0.030 -2.846 2.846", "Ga -0.030 2.846 -2.846", "Ga -2.846 -0.030 2.846", "Ga 2.846 2.846 0.030", "Ga 2.846 0.030 2.846", "Ga -2.846 2.846 -0.030", "Ga 0.030 2.846 2.846", "Ga 0.030 -2.846 -2.846", "Ga 2.846 -0.030 -2.846", "Ga 2.846 -2.846 -0.030", "Ga -2.846 0.030 -2.846", "Ga -2.846 -2.846 0.030"]}, "lattice_strain": {"method": "r²SCAN in VASP 6.6.1 (our patched build): the doped cell's stress, less the undoped cell's and corrected for the plane waves' cutoff and the forces left on its atoms, over the host's stiffness. This is the strain that would free the cell, to first order, averaged over the dopant's orientations. It includes the free carriers' own effect. The bands below are at the undoped lattice, and the gap's further change is the undoped host's under this strain, in r²SCAN.", "known_error": "Against measured lattices, for 17 dopants in Si, Ge, diamond, GaAs, GaSb and two oxides, the median error in the strain over the dopants' density was 0.25 Å³, or 9%, with every sign right, which passed our check. In those oxides, Nb's in SrTiO₃ was 1% too large, and Sn's in In₂O₃ 37% too small. It has no layered host.", "mean_linear_strain_percent": 0.311, "linear_strain_over_the_dopants'_density_ang3": 2.27, "gap's_further_change_eV": -0.075}, "bands": {"method": "Each method is a self-consistent run in VASP 6.6.1 (our patched build) on the structure above, with a Gaussian smearing of 0.08 eV and no spin–orbit coupling. Our own script unfolds its orbitals by projecting them on the host's Bloch states. A doped cell's band edge is where most of the weight of the host's edge state has gone, so the dopant's own states may lie in the gap beyond it. Where the dopant splits degenerate states, an edge or valley is the mean of those that fold onto one k-point of the cell. Changes are from the same cell with no dopant, and an edge's own shift is against the mean potential at the cores of the host's atoms beyond the dopant's neighbours. A share on an atom is that of the weight within all the atoms' spheres. Carriers count as free where over half of their orbital (or 35%, if that gives a whole number of them) lies on the host's few states nearest the edge, or nearly all on its nearest dozen, and the edge itself holds some. Two filled orbitals that share one such state evenly count as one. The plane waves reach 430 eV, with the PAW files As_GW, Ga_d_GW and Mg_GW. The undoped host's Fermi surface for that many carriers comes from fine k-meshes of its primitive cell, in the same method, at 0 K, and gives the rigid bands' values. The unfolded band's shift and slope at 4 pairs of k-points then give the values with the dopant, and those with the same carriers in a uniform background in its place. Those points lie away from the array's Bragg planes, on HSE06's surface for the nearest of 0.5, 1, 2 or 3 carriers in the cell. An ordered array also slows an orbital just by mixing in the host's states that it folds nearby, as a random alloy wouldn't. So the slope is divided by that which the same mixture of up to 14 of the nearest would have in the rigid bands. The Fermi level and the edges keep the array's repulsion between those states, except among nearly level ones, whose mean is taken. The optical mass is ne²/ε₀ωp², with ωp unscreened, so a measured plasma edge lies lower by about √ε∞. It has no enhancement by phonons. None of these functionals has the carriers' dynamical screening, which narrows a real doped crystal's gap, and only the hybrid has part of their exchange. The absorption edge is the lowest vertical transition that the carriers don't block, whether or not it's allowed, with no excitons or band tails. The band that holds no carriers is taken to shift as its edge does. The array folds host states near the valence edge onto each other, and the dopant's self-consistent potential mixes them. The scattering potential is the root-mean-square matrix element between those that first become nearly level, about 0.29 eV from the edge and 0.78 Å⁻¹ apart, times the cell's volume. Where a second band is nearly level at the same wavevector, the mean includes the element with it too, which may be zero by symmetry. In the Born approximation the rate of scattering between them goes as its square. It isn't a mobility, and says nothing of scattering between other states. It's left out where the dopant mixes them strongly with further levels.", "known_error": "The masses missed our check against measured plasma energies: for 10 pairs of host and dopant, HSE06's median error was 32%, and the meta-GGAs' 19 to 34%. In HSE06, Mo in In₂O₃ got no mass, and counts as a miss. P in Ge was within 1%, Sn in In₂O₃ about 10% too light, C in GaAs 45% too heavy, and Nb in SrTiO₃ 65% too light. Two labs' masses for Al in ZnO themselves differ by a factor of 1.8. The rise of the absorption edge, or of the Fermi level over the valence edge, missed our check: for 10 donors in oxides and GaN, HSE06's was always above the measured one, by a median of 0.24 eV, or 82%, and the meta-GGAs' by 0.23 to 0.29 eV. It had the right order in 39 of the 41 pairs of one lab's samples that differ by over 0.05 eV. The gap's narrowing by carriers missed our check: for Si in β-Ga₂O₃ and Zn in GaAs, HSE06 gave only about 12% of that inferred from measurements, and the meta-GGAs about 5%. In our tests on F in ZnO and Al in Si, a cutoff of 620 eV with finer grids moved the meta-GGAs' change of gap, Fermi level and mass by at most 1%. For Al in 54 atoms of Si, a finer k-mesh moved HSE06's by 3%, 1% and under 1%. The array's shape matters. For 147 dopants in two shapes of cell, scaled to one concentration, r²SCAN's change of gap differed by a median of 0.012 eV (28% of it), and for one in ten by over 0.04 eV, or more than its own size. Between two shapes of cell, for 120 donors and acceptors in r²SCAN, the dopant's effect on the Fermi level differed by a median of 0.006 eV (2% of its depth), and for one in ten by over 0.04 eV (9%). Its effect on the mass differed by under 4% of the mass for nine in ten. ", "HSE06, a screened hybrid": {"k_mesh": "2×2×2, shifted off Γ", "spin": "It was run without spin.", "outcome": "Each dopant gives 1 free hole to the host's valence band, or 1.4×10²¹ cm⁻³.", "undoped_gap_eV": 1.3, "gap_change_eV": 0.067, "conduction_edge": {"shift_eV": 0.156, "weight_kept_percent": 92, "on_the_dopant_percent": 0.4}, "valence_edge": {"shift_eV": 0.089, "weight_kept_percent": 98, "on_the_dopant_percent": 0.7}, "next_valleys": [{"band": "conduction", "at": "L", "from_the_edge_when_undoped_eV": 0.414, "change_eV": -0.035}], "free_holes": {"with_the_dopant": {"fermi_level_below_the_valence_edge_eV": 0.324, "fermi_level_below_the_conduction_edge_eV": 1.691, "absorption_edge's_rise_eV": 0.667, "optical_mass_in_electron_masses": 0.452, "unscreened_plasma_energy_eV": 2.05}, "undoped_in_a_uniform_background": {"gap_change_eV": -0.024, "fermi_level_below_the_valence_edge_eV": 0.358, "absorption_edge's_rise_eV": 0.61, "optical_mass_in_electron_masses": 0.424, "unscreened_plasma_energy_eV": 2.11}, "undoped_with_rigid_bands": {"fermi_level_below_the_valence_edge_eV": 0.354, "absorption_edge's_rise_eV": 0.63, "optical_mass_in_electron_masses": 0.423, "unscreened_plasma_energy_eV": 2.11, "states_at_the_fermi_level_per_eV_cm3": 6.2e+21}}, "band_at_the_fermi_surface": {"slope_over_the_undoped_band's": 0.94, "at_each_pair_of_k_points": [0.93, 0.93, 0.94, 0.94], "with_only_the_seven_nearest_put_down_to_the_array": 0.93, "with_the_array's_own_slowing": 0.91, "weight_kept_percent": 89, "on_the_dopant_percent": 1.1, "mostly_in_its_shell": "p", "on_the_replaced_atom_when_undoped_percent": 1.8}, "scattering_potential_for_holes_eV_ang3": 50.0}, "r²SCAN, a meta-GGA": {"k_mesh": "6×6×6, shifted off Γ", "spin": "It was run without spin.", "outcome": "Each dopant gives 1 free hole to the host's valence band, or 1.4×10²¹ cm⁻³.", "gap_change_eV": 0.095, "conduction_edge": {"shift_eV": 0.177, "weight_kept_percent": 91, "on_the_dopant_percent": 0.4}, "valence_edge": {"shift_eV": 0.083, "weight_kept_percent": 97, "on_the_dopant_percent": 0.7}, "next_valleys": [{"band": "conduction", "at": "L", "from_the_edge_when_undoped_eV": 0.411, "change_eV": -0.041}], "free_holes": {"with_the_dopant": {"fermi_level_below_the_valence_edge_eV": 0.312, "fermi_level_below_the_conduction_edge_eV": 1.331, "absorption_edge's_rise_eV": 0.685, "optical_mass_in_electron_masses": 0.468, "unscreened_plasma_energy_eV": 2.01}, "undoped_in_a_uniform_background": {"gap_change_eV": 0.012, "fermi_level_below_the_valence_edge_eV": 0.346, "absorption_edge's_rise_eV": 0.636, "optical_mass_in_electron_masses": 0.434, "unscreened_plasma_energy_eV": 2.09}, "undoped_with_rigid_bands": {"fermi_level_below_the_valence_edge_eV": 0.348, "absorption_edge's_rise_eV": 0.627, "optical_mass_in_electron_masses": 0.43, "unscreened_plasma_energy_eV": 2.1, "states_at_the_fermi_level_per_eV_cm3": 6.4e+21}, "rigid_bands'_change_with_spin_orbit_coupling": {"fermi_level's_depth_eV": 0.102, "optical_mass_percent": 17}}, "band_at_the_fermi_surface": {"slope_over_the_undoped_band's": 0.92, "at_each_pair_of_k_points": [0.91, 0.91, 0.92, 0.92], "with_only_the_seven_nearest_put_down_to_the_array": 0.91, "with_the_array's_own_slowing": 0.88, "weight_kept_percent": 87, "on_the_dopant_percent": 1.1, "mostly_in_its_shell": "p", "on_the_replaced_atom_when_undoped_percent": 1.8}, "scattering_potential_for_holes_eV_ang3": 50.0}, "TASK, a meta-GGA made for band gaps": {"k_mesh": "6×6×6, shifted off Γ", "spin": "It was run without spin.", "outcome": "Each dopant gives 1 free hole to the host's valence band, or 1.4×10²¹ cm⁻³.", "gap_change_eV": 0.104, "conduction_edge": {"shift_eV": 0.197, "weight_kept_percent": 90, "on_the_dopant_percent": 0.2}, "valence_edge": {"shift_eV": 0.093, "weight_kept_percent": 97, "on_the_dopant_percent": 0.6}, "next_valleys": [{"band": "conduction", "at": "L", "from_the_edge_when_undoped_eV": 0.34, "change_eV": -0.048}], "free_holes": {"with_the_dopant": {"fermi_level_below_the_valence_edge_eV": 0.324, "fermi_level_below_the_conduction_edge_eV": 1.965, "absorption_edge's_rise_eV": 0.69, "optical_mass_in_electron_masses": 0.461, "unscreened_plasma_energy_eV": 2.03}, "undoped_in_a_uniform_background": {"gap_change_eV": 0.013, "fermi_level_below_the_valence_edge_eV": 0.362, "absorption_edge's_rise_eV": 0.637, "optical_mass_in_electron_masses": 0.424, "unscreened_plasma_energy_eV": 2.11}, "undoped_with_rigid_bands": {"fermi_level_below_the_valence_edge_eV": 0.364, "absorption_edge's_rise_eV": 0.627, "optical_mass_in_electron_masses": 0.421, "unscreened_plasma_energy_eV": 2.12, "states_at_the_fermi_level_per_eV_cm3": 6.1e+21}}, "band_at_the_fermi_surface": {"slope_over_the_undoped_band's": 0.91, "at_each_pair_of_k_points": [0.9, 0.91, 0.92, 0.92], "with_only_the_seven_nearest_put_down_to_the_array": 0.91, "with_the_array's_own_slowing": 0.88, "weight_kept_percent": 88, "on_the_dopant_percent": 1.0, "mostly_in_its_shell": "p", "on_the_replaced_atom_when_undoped_percent": 1.7}, "scattering_potential_for_holes_eV_ang3": 51.0}, "LAK, a meta-GGA made for gaps and bonding": {"k_mesh": "6×6×6, shifted off Γ", "spin": "It was run without spin.", "outcome": "Each dopant gives 1 free hole to the host's valence band, or 1.4×10²¹ cm⁻³.", "gap_change_eV": 0.07, "conduction_edge": {"shift_eV": 0.161, "weight_kept_percent": 90, "on_the_dopant_percent": 0.3}, "valence_edge": {"shift_eV": 0.092, "weight_kept_percent": 97, "on_the_dopant_percent": 0.8}, "next_valleys": [{"band": "conduction", "at": "L", "from_the_edge_when_undoped_eV": 0.276, "change_eV": -0.029}], "free_holes": {"with_the_dopant": {"fermi_level_below_the_valence_edge_eV": 0.307, "fermi_level_below_the_conduction_edge_eV": 1.781, "absorption_edge's_rise_eV": 0.635, "optical_mass_in_electron_masses": 0.486, "unscreened_plasma_energy_eV": 1.97}, "undoped_in_a_uniform_background": {"gap_change_eV": 0.001, "fermi_level_below_the_valence_edge_eV": 0.34, "absorption_edge's_rise_eV": 0.599, "optical_mass_in_electron_masses": 0.451, "unscreened_plasma_energy_eV": 2.05}, "undoped_with_rigid_bands": {"fermi_level_below_the_valence_edge_eV": 0.342, "absorption_edge's_rise_eV": 0.6, "optical_mass_in_electron_masses": 0.448, "unscreened_plasma_energy_eV": 2.06, "states_at_the_fermi_level_per_eV_cm3": 6.5e+21}}, "band_at_the_fermi_surface": {"slope_over_the_undoped_band's": 0.92, "at_each_pair_of_k_points": [0.92, 0.92, 0.93, 0.93], "with_only_the_seven_nearest_put_down_to_the_array": 0.92, "with_the_array's_own_slowing": 0.89, "weight_kept_percent": 88, "on_the_dopant_percent": 1.2, "mostly_in_its_shell": "p", "on_the_replaced_atom_when_undoped_percent": 1.8}, "scattering_potential_for_holes_eV_ang3": 51.0}, "agreement": "The methods agree on the number of free carriers. At the undoped lattice the gap widens in HSE06, r²SCAN, TASK and LAK. Against the rigid bands', the optical mass changes by no more than 8% in HSE06, and rises in r²SCAN, TASK and LAK. That difference may be due to the correction for the array, rather than to the functionals."}, "run_times": ["PBEsol relaxation of a doped cell in VASP, 6 runs (64 atoms): 195 to 426 s each on 8 vCPUs (AMD EPYC, Intel Xeon).", "r²SCAN relaxation of a doped cell in VASP, 3 runs (64 atoms): 1,157 to 3,591 s each on 32 vCPUs (AMD EPYC).", "r²SCAN relaxation of a doped cell in VASP (32 atoms): 918 s on 8 vCPUs (AMD EPYC).", "r²SCAN bands of the doped cell in VASP (32 atoms): 645 s on 16 vCPUs (Intel Xeon).", "r²SCAN stress of the doped cell in VASP (32 atoms): 877 s on 16 vCPUs (Intel Xeon).", "r²SCAN stress of the undoped cell in VASP (32 atoms): 564 s on 16 vCPUs (Intel Xeon).", "r²SCAN bands of the undoped cell in VASP (32 atoms): 640 s on 16 vCPUs (AMD EPYC).", "r²SCAN bands of the undoped cell with carriers in a uniform background in VASP (32 atoms): 507 s on 16 vCPUs (Intel Xeon).", "TASK bands of the doped cell in VASP (32 atoms): 863 s on 16 vCPUs (AMD EPYC).", "TASK bands of the undoped cell in VASP (32 atoms): 875 s on 16 vCPUs (AMD EPYC).", "TASK bands of the undoped cell with carriers in a uniform background in VASP (32 atoms): 579 s on 16 vCPUs (AMD EPYC).", "LAK bands of the doped cell in VASP (32 atoms): 908 s on 16 vCPUs (AMD EPYC).", "LAK bands of the undoped cell in VASP (32 atoms): 730 s on 16 vCPUs (AMD EPYC).", "LAK bands of the undoped cell with carriers in a uniform background in VASP (32 atoms): 689 s on 16 vCPUs (AMD EPYC).", "HSE06 bands of the doped cell in VASP (32 atoms): 1,047 s on 32 vCPUs (AMD EPYC).", "HSE06 bands of the undoped cell in VASP (32 atoms): 1,250 s on 32 vCPUs (AMD EPYC).", "HSE06 bands of the undoped cell with carriers in a uniform background in VASP (32 atoms): 1,615 s on 32 vCPUs (AMD EPYC)."]}